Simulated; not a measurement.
{"formula": "Na2Pt(OH)6", "space_group": "P-3", "property": "Seebeck coefficient against doping and temperature", "of": {"carriers": "holes"}, "method": {"name": "Boltzmann equation at a constant relaxation time, on HSE06's bands with spin–orbit coupling, as our own script fitted them to its levels and r²SCAN's", "program": "The DFT code and BoltzTraP2 26.3.1", "known_error": "In our only tests with gaps over 1 eV in r²SCAN, on three oxides and TiCoSb, whose gaps reach 2.2 eV, it fell short of all 14 measured coefficients, typically by a third."}, "notes": ["BoltzTraP2 interpolated the bands from 201 k-points that symmetry leaves distinct, and misses further points near the edges by about 1 meV.", "Each mass is that of one parabolic band with as many holes and the same conductivity or Seebeck coefficient.", "The values without an axis are for grains of all orientations side by side.", "While one sign of carrier conducts, the coefficient depends on how the relaxation time changes with energy, and not on its length. The second set of values has scattering in proportion to the density of states, which in doped crystals missed measurements by more, nearly always falling short, and sometimes had the wrong sign.", "Doping only moves the Fermi level in the static crystal's bands, which is crude at 10²¹ per cm³. Phonon drag and polarons are left out, and whether the crystal can be so doped or so heated isn't calculated.", "The remaining notes are on the crystal's structure and ground state.", "In our tests on compounds of Rh, Ir, Pd, Pt or Au with oxygen or a halogen, the gap in r²SCAN+rVV10 was typically 30 to 50% narrower than HSE06's, which may itself be too wide."], "caution": "Some of these results are doubtful; see the notes after them.", "structure": {"cell": {"a": 5.758, "c": 4.545}, "sites": [["Na", "2d", "1/3", "2/3", -0.056], ["Pt", "1a", 0, 0, 0], ["O", "6g", 0.0216, 0.3025, 0.247], ["H", "6g", 0.1479, 0.3325, 0.4057]], "relaxed_in": "r²SCAN+rVV10", "starting_structure": "a measured one, of the deuterated compound, from the Crystallography Open Database"}, "values": {"net_doping_per_cm3": [1e+18, 1e+19, 1e+20, 1e+21], "seebeck_coefficient_microvolt_per_K": {"300 K": [795, 597, 399, 203], "600 K": [826, 628, 429, 228], "900 K": [834, 636, 438, 235]}, "seebeck_coefficient_with_scattering_by_density_of_states_microvolt_per_K": {"300 K": [737, 539, 342, 159], "600 K": [827, 629, 431, 236], "900 K": [850, 652, 454, 255]}, "seebeck_coefficient_by_axis_microvolt_per_K": {"a": {"300 K": [800, 602, 404, 210], "600 K": [835, 637, 438, 237], "900 K": [842, 643, 444, 242]}, "c": {"300 K": [790, 592, 393, 196], "600 K": [817, 619, 420, 217], "900 K": [826, 629, 430, 227]}}, "conductivity_over_relaxation_time_1e18_per_ohm_m_s": {"300 K": [0.0027, 0.027, 0.26, 2.4], "600 K": [0.0015, 0.015, 0.15, 1.4], "900 K": [0.0011, 0.011, 0.11, 0.99]}, "conductivity_over_relaxation_time_by_axis_1e18_per_ohm_m_s": {"a": {"300 K": [0.0019, 0.019, 0.19, 1.7], "600 K": [0.0011, 0.011, 0.11, 1.1], "900 K": [0.00084, 0.0084, 0.083, 0.79]}, "c": {"300 K": [0.0042, 0.042, 0.41, 3.7], "600 K": [0.0022, 0.022, 0.22, 2.0], "900 K": [0.0015, 0.015, 0.15, 1.4]}}, "fermi_level_below_the_valence_band_top_eV": {"300 K": [-0.18, -0.13, -0.07, 0.0], "600 K": [-0.43, -0.31, -0.19, -0.06], "900 K": [-0.67, -0.49, -0.31, -0.13]}, "conductivity_mass_in_electron_masses": {"300 K": [11, 11, 11, 12], "600 K": [19, 19, 19, 20], "900 K": [27, 27, 27, 28]}, "seebeck_mass_in_electron_masses": {"300 K": [10, 10, 10, 9.8], "600 K": [6.6, 6.6, 6.5, 6.1], "900 K": [4.7, 4.7, 4.6, 4.3]}, "highest_power_factor_over_relaxation_time_1e10_W_per_m_K2_s": {"300 K": 9.8, "600 K": 7.2, "900 K": 5.5}, "doping_at_that_power_factor_per_cm3": {"300 K": 1e+21, "600 K": 1e+21, "900 K": 1e+21}, "seebeck_coefficient_at_that_power_factor_microvolt_per_K": {"300 K": 203, "600 K": 228, "900 K": 235}, "gap_of_these_bands_eV": 4.48}, "ground_state": {"method": "r²SCAN+rVV10", "program": "dft", "energy_above_hull_meV_per_atom": 0, "magnetic_order": "none"}, "notes_on_the_results": {"notes": ["The holes are so heavy that they may hop rather than move in bands, which the calculation assumes.", "The bands are r²SCAN's, corrected by a fit to HSE06's own levels at 56 k-points. Near the edges the fit misses a point that is left out of it by about 1 meV, on average.", "The bands have a gap of 4.48 eV, against a gap of 3.03 eV in r²SCAN with spin–orbit coupling.", "Within 0.3 eV of their top, the valence bands have maxima at a point near k = (0.33, 0.33, 0.48) (2 valleys) and at M (one valley, 0.04 eV lower). Here k is in the reciprocal axes of the conventional cell. Valleys with a barrier of under 15 meV between them count as one.", "The highest power factor is sought among the dopings of 10¹⁷ to 10²¹ per cm³ that give the coefficient the carriers' own sign, and leave the Fermi level within 0.5 eV of the gap. At 300, 600 and 900 K it is still rising at one of those limits.", "The remaining notes are on the crystal's structure and ground state.", "Its volume ends 7% smaller than in the measured structure from which it began. The calculation leaves out thermal and zero-point expansion."]}, "run_times": {"this_property": ["r²SCAN single point, 2 runs (15 atoms): 7 s (80 k-points) and 14 s (324 k-points) on 4 vCPUs (AMD EPYC).", "r²SCAN single point with band energies (15 atoms, 80 k-points, bands at 106 k-points): 8 s on 16 vCPUs (AMD EPYC).", "r²SCAN single point with band energies, 2 runs (15 atoms, 80 k-points): 8 s (bands at 21 k-points) and 10 s (bands at 54 k-points) on 4 vCPUs (AMD EPYC).", "r²SCAN+SOC single point with band energies, 4 runs (15 atoms, 80 k-points): from 3 s (bands at 7 k-points) to 33 s (bands at 164 k-points) on 16 vCPUs, summing to 56 s.", "Gaussian-process model of a hybrid's correction to the bands, 3 runs: 1 to 2 s each on 4 vCPUs (AMD EPYC), summing to 4 s.", "HSE06+SOC single point with band energies, 2 runs (15 atoms, 36 k-points, light settings): 59 s (bands at 25 k-points) and 92 s (bands at 20 k-points) on 16 vCPUs.", "BoltzTraP2, band interpolation and Boltzmann transport (15 atoms, 5 bands, 201 irreducible k-points): 3 s on 4 vCPUs (AMD EPYC).", "BoltzTraP2, band interpolation and search for valleys (15 atoms, 5 bands, 201 irreducible k-points): 2 s on 4 vCPUs (AMD EPYC).", "Together these used 61 vCPU-minutes."]}}